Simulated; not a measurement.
{"formula": "Ni5CoSe8", "space_group": "F-43m", "property": "magnetic ordering temperature, exchange couplings and magnons", "method": {"name": "r²SCAN linear response, with a classical Monte Carlo", "program": "The DFT code and UppASD 6.0.2"}, "notes": ["The spins are turned slightly, with all the electrons free to relax, and the energy is mapped on E = −Σ J e·e over pairs of unit vectors, so a positive J favours parallel spins.", "The Curie–Weiss temperature is much rougher than an ordering temperature, and can have the wrong sign where couplings compete.", "A coupling's neighbours are the number of such pairs that an atom of its first site has, on average.", "An element's sites are numbered as they come in the structure.", "The remaining notes are on the crystal's structure and ground state.", "Without a U, r²SCAN can turn an insulating sulfide or selenide with moments into a metal, as r²SCAN did GaV₄S₈ in our tests, though most such metals had no gap in HSE06 either.", "r²SCAN can give a metal moments that are too large, or that the real one lacks, and can choose the wrong order."], "caution": "Some of these results are doubtful; see the notes after them.", "structure": {"cell": {"a": 10.001}, "sites": [["Ni", "4a", 0, 0, 0], ["Ni", "16e", 0.6254, 0.6254, 0.6254], ["Co", "4c", 0.25, 0.25, 0.25], ["Se", "16e", 0.3833, 0.3833, 0.3833], ["Se", "16e", 0.8669, 0.8669, 0.8669]], "relaxed_in": "r²SCAN", "starting_structure": "a calculated one from the Alexandria database"}, "values": {"curie_temperature_K": 572, "mean_field_temperature_K": 655, "curie_weiss_temperature_K": 655, "model_keeps_the_order": true, "magnon_bandwidth_meV": 244, "mean_spins_by_hirshfeld_partitioning_μB": {"Co": 1.87}, "chief_couplings": [{"pair": "Co–Co", "distance_Å": 7.07, "neighbours": 12, "J_meV": 11.0}, {"pair": "Co–Co", "distance_Å": 10.0, "neighbours": 6, "J_meV": -1.4}, {"pair": "Co–Co", "distance_Å": 12.25, "neighbours": 24, "J_meV": 1.4}, {"pair": "Co–Co", "distance_Å": 14.14, "neighbours": 12, "J_meV": 0.5}]}, "ground_state": {"method": "r²SCAN", "program": "dft", "energy_above_hull_meV_per_atom": 13, "magnetic_order": "ferrimagnetic"}, "notes_on_the_results": {"notes": ["In this calculation it is a metal. The moments on Ni1 (0.65 μB) and Ni2 (0.63 μB) count as induced, and not as spins. Induced moments are by Hirshfeld's partitioning. The spins of Co are given the atoms' own moments, by Hirshfeld's partitioning, since the DFT code's figure for the moment that turns with each is much smaller, or of the other sign. The magnons depend on that choice, and are rough.", "All of one atom's couplings add up to: Co +169 meV. The model fades them out between 12 and 24 Å, and each sum is of the faded ones, though the chief couplings are given whole.", "In the model this order is stable against every small turn, so no spiral, canting or other order lies lower.", "The magnons are from linear spin-wave theory without anisotropy, and the stiffness D of ħω = Dq² is 22300 meV Å². That is an exchange stiffness A of 7.4 pJ/m. The stiffness is for the crystal's own net moment, which is 0.11 times the sum of the model's spins. With the two so far apart, neither stiffness is given as a value. The higher magnons would be broadened by the electrons' spin flips.", "The response is on a k-mesh of 343 points, with a smearing of 0.1 eV.", "A metal's distant couplings converge slowly. In our test on 142 metals of up to 16 atoms, by the force theorem, a k-mesh 1.5 times as fine, with the couplings faded out by 36 Å, changed the mean-field temperature by a median 1%. It changed those stiffnesses and magnon speeds that we would give as values by a median 3%, and one in ten by over 14%, and it reversed the order's stability against small turns in 9 of the metals.", "The remaining notes are on the crystal's structure and ground state.", "The crystal lies 13 meV per atom above another structure of this formula, one from our own calculations in space group R-3m."]}, "run_times": {"this_property": ["r²SCAN single point (14 atoms, 4×4×4 k-mesh, spin-polarised, light settings): 18 s on 4 vCPUs (Intel Xeon).", "r²SCAN single point with exchange couplings (14 atoms, 7×7×7 k-mesh, spin-polarised): 13 min on 8 vCPUs (Intel Xeon).", "UppASD, classical Heisenberg Monte Carlo temperature scan with the model's ground state and spin waves (1 spin and 112 couplings per cell, supercells of some thousands of spins): 3.4 min on 2 vCPUs (AMD EPYC).", "Together these used 1.8 vCPU-hours."]}}